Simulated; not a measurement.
{"formula": "C6H4Cl2O2S", "space_group": "P2_1/c", "property": "electric field gradients and quadrupole couplings", "method": {"name": "r²SCAN+rVV10", "program": "dft", "known_error": "In our tests on 74 crystals, 83 quadrupole couplings of various elements lay typically 10% from the measured ones, and within 25% four times in five, though small ones can be far off."}, "notes": ["The gradients are for atoms at rest. Vzz is the tensor's principal value of largest size. A coupling is the size of eQVzz/h, for the isotope's tabulated quadrupole moment Q (Stone, IAEA, INDC(NDS)-0833, 2021). A site's number counts its element's sites in the structure's order.", "Our tests had no ²H. Where water or a CH₃, NH₃ or NH₄ group turns, a measured coupling is an average, and can be far smaller.", "The remaining notes are on the crystal's structure and ground state.", "In a crystal of molecules, the gap in r²SCAN+rVV10 was typically 35 to 45% narrower than by G₀W₀ in our tests."], "caution": "Some of these results are doubtful; see the notes after them.", "values": {"sites": {"C1": {"Vzz_1e21_V_per_m2": 2.21, "asymmetry": 0.77}, "C2": {"Vzz_1e21_V_per_m2": 3.52, "asymmetry": 0.61}, "C3": {"Vzz_1e21_V_per_m2": 3.48, "asymmetry": 0.57}, "C4": {"Vzz_1e21_V_per_m2": 4.77, "asymmetry": 0.25}, "C5": {"Vzz_1e21_V_per_m2": 2.15, "asymmetry": 0.89}, "C6": {"Vzz_1e21_V_per_m2": 4.71, "asymmetry": 0.19}, "H1": {"Vzz_1e21_V_per_m2": 2.62, "asymmetry": 0.08, "isotope": "2H", "quadrupole_coupling_size_MHz": 0.181, "highest_NQR_line_MHz": 0.139}, "H2": {"Vzz_1e21_V_per_m2": 2.71, "asymmetry": 0.09, "isotope": "2H", "quadrupole_coupling_size_MHz": 0.188, "highest_NQR_line_MHz": 0.145}, "H3": {"Vzz_1e21_V_per_m2": 2.65, "asymmetry": 0.06, "isotope": "2H", "quadrupole_coupling_size_MHz": 0.183, "highest_NQR_line_MHz": 0.14}, "H4": {"Vzz_1e21_V_per_m2": 2.71, "asymmetry": 0.08, "isotope": "2H", "quadrupole_coupling_size_MHz": 0.187, "highest_NQR_line_MHz": 0.144}, "O1": {"Vzz_1e21_V_per_m2": 17.0, "asymmetry": 0.98, "isotope": "17O", "quadrupole_coupling_size_MHz": 10.5, "highest_NQR_line_MHz": 2.79}, "O2": {"Vzz_1e21_V_per_m2": 17.3, "asymmetry": 0.87, "isotope": "17O", "quadrupole_coupling_size_MHz": 10.7, "highest_NQR_line_MHz": 2.89}, "S": {"Vzz_1e21_V_per_m2": 19.4, "asymmetry": 0.92, "isotope": "33S", "quadrupole_coupling_size_MHz": 32.6, "highest_NQR_line_MHz": 18.5}, "Cl1": {"Vzz_1e21_V_per_m2": 37.5, "asymmetry": 0.03, "Vzz_axis": "towards a neighbouring C", "isotope": "35Cl", "quadrupole_coupling_size_MHz": 74.1, "highest_NQR_line_MHz": 37.1}, "Cl2": {"Vzz_1e21_V_per_m2": 37.3, "asymmetry": 0.02, "Vzz_axis": "towards a neighbouring C", "isotope": "35Cl", "quadrupole_coupling_size_MHz": 73.8, "highest_NQR_line_MHz": 36.9}}}, "structure": {"cell": {"a": 5.015, "b": 7.717, "c": 19.449, "beta": 91.72}, "sites": [["C", "4e", 0.0319, 0.0354, 0.1573], ["C", "4e", 0.1232, 0.2165, 0.5948], ["C", "4e", 0.1485, 0.5192, 0.3965], ["C", "4e", 0.1842, 0.01, 0.2696], ["C", "4e", 0.1909, 0.1879, 0.1519], ["C", "4e", 0.4369, 0.0981, 0.2488], ["H", "4e", 0.0429, 0.1036, 0.2899], ["H", "4e", 0.2284, 0.5906, 0.8074], ["H", "4e", 0.4266, 0.5044, 0.2731], ["H", "4e", 0.4656, 0.6624, 0.2073], ["O", "4e", 0.0607, 0.5765, 0.7106], ["O", "4e", 0.3809, 0.2331, 0.1989], ["S", "4e", 0.1318, 0.6893, 0.4537], ["Cl", "4e", 0.2609, 0.0235, 0.5723], ["Cl", "4e", 0.3661, 0.1479, 0.9101]], "relaxed_in": "r²SCAN+rVV10", "starting_structure": "a measured one from the Crystallography Open Database"}, "ground_state": {"method": "r²SCAN+rVV10", "program": "dft", "energy_above_hull_meV_per_atom": 354, "magnetic_order": "none"}, "notes_on_the_results": {"notes": ["By Löwdin's projections, Cl1's p orbital along the axis of Vzz holds 1.25 electrons, and the two across it 1.93 each on average; Cl2's p orbital along the axis of Vzz holds 1.25 electrons, and the two across it 1.93 each on average. These counts move charge from anions to cations, so they compare only between sites with like neighbours, and to about 0.03 electron. In our tests such counts followed large changes of a gradient, but not always those of about 10%.", "Where the asymmetry is near 1, Vzz's sign and axis say little.", "The remaining notes are on the crystal's structure and ground state.", "Its volume ends 7% smaller than in the measured structure from which it began. The calculation leaves out thermal and zero-point expansion.", "Another structure of this formula, in space group P2_1/c too, made of separate C₆H₄O₂SCl₂ molecules whose atoms are bonded differently, lies 89 meV per atom below the crystal."]}, "run_times": {"this_property": ["r²SCAN+rVV10 single point with electric field gradients (60 atoms, 56 k-points): 18 s on 16 vCPUs (AMD EPYC).", "r²SCAN+rVV10 single point (60 atoms, 56 k-points): 50 s on 16 vCPUs (Intel Xeon).", "Together these used 18 vCPU-minutes."]}}